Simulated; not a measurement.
{"formula": "AgGeNbO5", "space_group": "C2/c", "property": "elastic stiffness", "method": {"name": "r²SCAN, from the stresses under small strains with the atoms relaxed, at 0 K", "program": "dft", "known_error": "In our tests of r²SCAN on semiconductors and insulators without moments, the bulk modulus was typically 6% from the measured one (167 crystals), and the shear modulus 4%, mostly too high (57)."}, "notes": ["The remaining notes are on the crystal's structure and ground state.", "r²SCAN puts Cu's and Ag's filled d levels too high, so such a compound's gap is typically 0.8 to 1.5 eV too narrow, and can close."], "caution": "Some of these results are doubtful; see the notes after them.", "values": {"bulk_modulus_GPa": null, "shear_modulus_GPa": null, "young_modulus_GPa": null, "poisson_ratio": null, "elastically_stable": null, "elastic_constants_GPa": null, "density_g_per_cm3": 5.59}, "structure": {"cell": {"a": 6.872, "b": 9.044, "c": 7.458, "beta": 114.95}, "sites": [["Ag", "4e", 0, 0.3287, 0.25], ["Ge", "4e", 0, 0.6853, 0.25], ["Nb", "4a", 0, 0, 0], ["O", "4e", 0, 0.0629, 0.25], ["O", "8f", 0.0988, 0.2029, 0.6147], ["O", "8f", 0.1987, 0.4327, 0.9109]], "relaxed_in": "r²SCAN", "starting_structure": "a calculated one from the Alexandria database"}, "ground_state": {"method": "r²SCAN", "program": "dft", "energy_above_hull_meV_per_atom": 25, "magnetic_order": "none"}, "notes_on_the_results": {"notes": ["Two cells with opposite strains lie on average 0.04 meV per atom lower than they would if their stress were linear in the strain, so the stresses give no reliable elastic constants. That happens where the structure is a shallow saddle at 0 K, so that a small strain of either sign tips its atoms off their places.", "A linear fit to the stresses all the same gives, in GPa, C₁₁ = 93.5, C₁₂ = 94.6, C₁₃ = 56.2, C₂₂ = 221, C₂₃ = 91.2, C₃₃ = 207, C₄₄ = 13.9, C₅₅ = 83.7, C₆₆ = 21.0, C₁₅ = 25.2, C₂₅ = 24.3, C₃₅ = −24.3, C₄₆ = −4.8 (atoms relaxed under strains of about 1%, x along a and y in the plane of a and b). Hill's mean of those gives a bulk modulus of 97.1 GPa and a shear modulus of 33.1 GPa. These numbers may be far off, and don't count as results."]}, "run_times": {"this_property": ["r²SCAN relaxation in a fixed cell for the elastic constants, 9 runs (16 atoms, 100 k-points): from 8 s (1 step) to 36 s (8 steps) on 16 vCPUs (AMD EPYC), summing to 3.4 min."]}}